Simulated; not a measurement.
{"formula": "Ti2ON", "space_group": "P4/mmm", "property": "vacancy", "of": {"defect": "Ti vacancy", "charge": 0}, "method": {"name": "r²SCAN supercell, relaxed in a fixed cell", "program": "dft", "known_error": "In 25 pure metals the vacancy's energy was 0.3 eV from the measured one on average and up to 1.1 eV off; no alloy or metallic compound was checked, and of magnetic compounds only two oxides, whose O vacancies were 0.3 and 0.9 eV too high."}, "notes": ["An element's sites are numbered in the order in which the structure lists them."], "caution": "The crystal's structure or ground state is in some doubt; see the notes after the results.", "values": {"formation_energy_with_its_atom_put_in_its_element_eV": null, "element_as": null, "change_of_net_moment_muB": null}, "structure": {"cell": {"a": 3, "c": 4.247}, "sites": [["Ti", "1a", 0, 0, 0], ["Ti", "1d", 0.5, 0.5, 0.5], ["O", "1b", 0, 0, 0.5], ["N", "1c", 0.5, 0.5, 0]], "relaxed_in": "r²SCAN", "starting_structure": "an ordered model of a disordered alloy, made by putting other elements into a structure from the Materials Project or the Crystallography Open Database and relaxing it with the learned potential PET-OMat"}, "ground_state": {"method": "r²SCAN", "program": "dft", "energy_above_hull_meV_per_atom": 130, "magnetic_order": "antiferromagnetic", "kind_of_order_is_decided_in_this_method": false}, "notes_on_the_results": {"notes": ["Its energy isn't settled. The crystal itself has a lower form, into which the defect lets it relax. With the atom put back, the supercell of 96 atoms relaxes to 3 meV per atom under the crystal, or 0.32 eV in all. There Ti has moved furthest, by 0.17 Å, and to within 0.1 Å the space group is Pmmm. In a metal, so small a gain may come from the sampling of k-points. It changes the moments of atoms over 5.2 Å away by up to 0.4 μB, so the supercell has left the crystal's magnetic state. In a supercell of 96 atoms that repeats every 10.4 Å, the calculation gave −0.08 eV for the vacancy on Ti2, against ω-Ti (space group P6/mmm, lower in r²SCAN than its usual form). The vacancy is set against the supercell relaxed without it, which lies 0.32 eV under the undistorted crystal. The cell's net moment changed by 0.11 μB. A lone vacancy's energy in this crystal may be very different, so nothing here counts as a value. A learned potential (PET-OMat) finds the crystal itself ready to distort, as DFT does, so DFT started from the undistorted crystal. Other minima weren't looked for, and one may be lower.", "The remaining notes are on the crystal's structure and ground state.", "The magnetic order is undecided, since the lowest states are too close to rank with confidence. Only some starts reach its moments, and DFT often gives such a metal moments that the real one lacks, so this one's may not be real."]}, "run_times": {"this_property": ["The learned potential PET-OMat, relaxations of a supercell with a vacancy (95 atoms, 2 defect positions): 32 s on 16 vCPUs (Intel Xeon).", "r²SCAN relaxation in a fixed cell, 4 runs (3×3×3 k-mesh, spin-polarised): from 3.1 min (96 atoms, 7 steps) to 7.2 min (95 atoms, 9 steps) on 16 vCPUs (AMD EPYC), summing to 20 min.", "r²SCAN single point, 3 runs (spin-polarised): from 16 s (8 atoms, 2,304 k-points) to 6.2 min (95 atoms, 192 k-points) on 16 vCPUs (AMD EPYC), summing to 11 min.", "r²SCAN single point, 2 runs (8 atoms, 324 k-points, spin-polarised): 10 to 15 s each on 4 vCPUs (AMD EPYC).", "Together these used 8.6 vCPU-hours.", "Its runs, timed or not, include those on the perfect crystal, but not any shared ones behind its element's energy."]}}